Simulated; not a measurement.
{"material": "amorphous As₄₅In₁₅Se₄₀", "family": "infrared chalcogenide glasses", "design": {"base": "As", "second": "Se", "second_percent": 40, "third": "In", "third_percent": 15, "fourth": null, "fourth_percent": 0}, "nominal_atomic_percent": {"As": 45.0, "In": 15.0, "Se": 40.0}, "method": "One cell of this glass, which learned potentials quenched from the melt and DFT then relaxed. One cell's values scatter about the glass's. The melts were cooled under a load, which was chosen to bring six trial glasses near their measured densities. So fast a quench leaves more disorder than a real glass has, and the composition may really crystallise or unmix. VASP then calculated the cells in r²SCAN+rVV10 at one k-point, without spin. A cell counts as relaxed if no force is over 0.15 eV/Å. A learned potential proposes how the ions follow a strain or a field, and directions in which it slides are pinned. That can leave one cell's modulus a fifth too high. The moduli are Voigt's averages, an upper bound. Neighbours are counted within 0.4 Å of the sum of their covalent radii but not across four-membered rings, and their means are over the atoms. The mean bond length averages each kind of bond's median. The formation energy is from the elements' crystals and molecules, whose runs had their own cutoff and k-meshes, with no correction. The electrons' responses are plain r²SCAN's. The spectrum is of independent electrons on a finer mesh, with the empty bands raised by HSE06's shift. Tauc's line is fitted where α is 100,000 to 400,000 per cm. The index is at 1550 nm, from that spectrum alone. The index leaves out the defects' absorption, below the Tauc gap or under 0.25 eV in r²SCAN. A nearly gapless cell's index can be a fifth from the others'.", "check_against_measurements": {"summary": "Against measurements on chalcogenide films and glasses, this method's mean error, and its root-mean-square error in a change, were: density 3% low and 4% (32 cases, and 1 with no value); Young's modulus 14% low and 20% (32 cases); index 7% high and 11% (18 cases); dielectric constant κ 4% high and 24% (8 cases, and 2 with no value); Tauc gap 22% low and 29% (27 cases). Over amorphous materials of all sorts, they were 1% high and 2% for 50 bond lengths, and 1% high and 13% for 53 coordination numbers. Between like materials the Tauc gap did no better than predicting no change. There were too few cases to judge dielectric constant κ. No formation energy or thermal conductivity was compared.", "properties": {"density": {"bar": "met", "least_change_taken_as_resolved": "10%"}, "Young's modulus": {"bar": "missed, with an error in a change of 20%, against a bar of 13% and 44% for predicting no change", "least_change_taken_as_resolved": "22%"}, "refractive index": {"bar": "missed, with an error in a change of 11%, against a bar of 3.5% and 22% for predicting no change", "least_change_taken_as_resolved": "13%"}, "mean bond length": {"bar": "missed, with an error in a change of 2.7% among films, against a bar of 2% and 22% for predicting no change", "least_change_taken_as_resolved": "4%"}, "mean coordination number": {"bar": "missed, with an error in a change of 13% (15% among films), against a bar of 10% and 69% for predicting no change", "least_change_taken_as_resolved": "17%"}}, "failed": {"Tauc gap, between like materials": "an error in a change of 29%, against a bar of 9% and 24% for predicting no change"}}, "atoms_in_the_cell": {"As": 45, "In": 15, "Se": 40}, "density_g_per_cm3": 4.968, "youngs_modulus_gpa": 22.899, "mean_coordination": 3.0, "mean_bond_length_angstrom": 2.555, "formation_energy_ev_per_atom": -0.162, "bulk_modulus_gpa": 19.894, "shear_modulus_gpa": 8.752, "failures": [], "structure_from_the_learned_potential": {"cubic_cell_side_angstrom": 14.0, "positions_angstrom": {"As": [[1.016, 5.286, 9.49], [2.409, 4.4, 0.303], [8.601, 11.511, 5.693], [3.025, 4.302, 10.518], [10.616, 7.802, 6.007], [7.102, 13.398, 5.145], [13.732, 8.242, 10.844], [0.788, 8.355, 1.874], [8.809, 7.017, 7.591], [6.774, 13.084, 11.23], [9.051, 12.17, 13.694], [5.133, 9.27, 3.074], [2.963, 1.063, 0.852], [7.738, 10.973, 12.021], [3.814, 6.296, 11.701], [8.497, 11.993, 9.908], [11.459, 11.643, 13.289], [9.339, 13.607, 2.622], [10.824, 0.708, 5.775], [4.625, 4.393, 13.246], [8.745, 4.281, 10.047], [1.619, 3.204, 12.289], [11.784, 11.155, 5.471], [13.744, 4.68, 11.545], [10.437, 7.715, 12.977], [4.765, 6.461, 5.45], [2.226, 6.745, 13.526], [3.508, 10.208, 0.418], [10.365, 2.478, 7.47], [1.509, 13.939, 10.028], [13.833, 6.753, 12.849], [13.999, 11.901, 10.622], [6.265, 4.557, 4.866], [8.644, 0.244, 12.403], [10.432, 12.62, 6.976], [4.858, 2.531, 5.092], [3.276, 13.815, 12.754], [0.433, 10.104, 12.35], [6.3, 8.427, 5.11], [1.51, 10.749, 1.787], [8.777, 1.104, 4.493], [11.842, 12.992, 11.219], [4.827, 12.33, 13.979], [10.05, 11.463, 3.728], [7.029, 10.497, 8.534]], "In": [[7.22, 8.05, 11.008], [12.842, 5.331, 7.083], [11.707, 2.611, 10.807], [0.852, 8.014, 5.57], [5.452, 4.248, 8.482], [11.981, 2.647, 2.558], [11.614, 6.269, 2.722], [8.806, 9.381, 2.379], [8.268, 3.783, 0.22], [1.223, 4.668, 3.715], [3.162, 10.909, 3.93], [1.237, 12.032, 6.945], [5.041, 1.779, 12.369], [4.689, 0.578, 8.195], [1.268, 0.749, 3.971]], "Se": [[6.089, 2.04, 10.004], [11.117, 9.744, 11.813], [3.549, 2.715, 7.141], [2.794, 10.052, 12.106], [2.589, 9.744, 6.319], [2.409, 7.165, 3.18], [5.393, 9.59, 10.042], [1.297, 5.52, 6.199], [3.337, 12.584, 9.171], [13.751, 12.241, 4.718], [7.216, 1.347, 0.051], [9.769, 4.179, 2.342], [8.118, 7.379, 3.901], [0.804, 0.264, 1.471], [9.963, 4.27, 12.187], [3.178, 2.883, 3.414], [13.624, 10.684, 8.69], [10.887, 5.494, 5.241], [0.375, 0.306, 8.027], [6.712, 10.894, 2.28], [6.118, 5.101, 0.925], [13.469, 4.738, 1.665], [12.671, 3.006, 8.195], [4.526, 13.565, 2.018], [13.1, 8.531, 3.684], [6.767, 5.468, 10.737], [8.929, 8.987, 9.037], [12.914, 0.855, 12.272], [8.115, 7.847, 13.475], [1.75, 7.558, 9.681], [13.532, 2.592, 4.702], [7.084, 0.005, 7.423], [9.929, 1.221, 9.426], [10.269, 5.988, 9.218], [11.417, 0.298, 1.646], [7.46, 3.897, 6.808], [3.055, 13.268, 5.232], [4.698, 6.648, 7.815], [11.087, 8.447, 1.191], [12.583, 7.912, 7.494]]}}, "structure_relaxed_by_dft": {"cubic_cell_side_angstrom": 14.025, "positions_angstrom": {"As": [[0.968, 5.474, 9.428], [2.262, 4.239, 0.153], [8.701, 11.507, 5.729], [2.961, 4.349, 10.39], [10.605, 7.885, 6.107], [7.125, 13.29, 5.092], [13.769, 8.302, 10.951], [0.818, 8.418, 1.877], [8.787, 7.017, 7.623], [6.708, 12.919, 11.297], [9.047, 12.233, 13.68], [5.263, 9.283, 3.132], [3.005, 0.978, 0.945], [8.079, 10.938, 11.861], [3.758, 6.265, 11.726], [8.455, 12.18, 9.762], [11.493, 11.725, 13.418], [9.445, 13.517, 2.564], [10.83, 0.731, 5.633], [4.533, 4.322, 13.214], [8.741, 4.256, 10.142], [1.499, 3.187, 12.09], [11.91, 11.174, 5.535], [13.691, 4.743, 11.452], [10.407, 7.77, 13.044], [4.764, 6.544, 5.486], [2.168, 6.615, 13.567], [3.597, 10.185, 0.44], [10.372, 2.507, 7.367], [1.465, 0.008, 10.061], [13.836, 6.724, 12.905], [14.009, 11.957, 10.684], [6.269, 4.635, 4.863], [8.527, 0.255, 12.367], [10.513, 12.694, 6.969], [4.86, 2.611, 5.074], [3.226, 13.797, 12.834], [0.451, 10.181, 12.45], [6.394, 8.471, 5.194], [1.606, 10.808, 1.816], [8.75, 1.007, 4.382], [11.824, 13.042, 11.306], [4.86, 12.328, 0.008], [10.163, 11.39, 3.768], [7.013, 10.504, 8.523]], "In": [[7.222, 8.109, 11.101], [12.888, 5.358, 6.981], [11.616, 2.65, 10.716], [1.077, 8.015, 5.453], [5.459, 4.217, 8.519], [12.006, 2.599, 2.748], [11.659, 6.213, 2.731], [8.88, 9.316, 2.417], [8.129, 3.906, 0.279], [1.258, 4.665, 3.707], [3.307, 10.997, 3.947], [1.296, 12.034, 7.03], [5.024, 1.712, 12.347], [4.558, 0.49, 8.013], [1.362, 0.801, 4.053]], "Se": [[5.998, 1.94, 9.942], [11.129, 9.83, 11.906], [3.517, 2.756, 7.102], [2.793, 10.054, 12.156], [2.699, 9.799, 6.36], [2.485, 7.198, 3.14], [5.394, 9.653, 10.095], [1.361, 5.521, 6.191], [3.275, 12.598, 9.26], [13.845, 12.285, 4.757], [7.117, 1.358, 0.016], [9.873, 4.156, 2.33], [8.151, 7.328, 3.947], [0.822, 0.248, 1.552], [9.891, 4.147, 12.263], [3.254, 2.929, 3.33], [13.592, 10.74, 8.759], [10.872, 5.58, 5.26], [0.367, 0.312, 8.037], [6.857, 10.937, 2.406], [5.862, 5.139, 0.928], [13.538, 4.681, 1.693], [12.65, 3.068, 8.142], [4.549, 13.471, 2.115], [13.196, 8.536, 3.709], [6.745, 5.497, 10.805], [8.898, 8.994, 9.07], [12.863, 0.924, 12.276], [8.103, 7.928, 13.625], [1.811, 7.689, 9.849], [13.651, 2.6, 4.84], [7.019, 0.044, 7.336], [9.877, 1.19, 9.284], [10.247, 5.984, 9.26], [11.481, 0.291, 1.614], [7.46, 3.948, 6.784], [3.154, 13.35, 5.361], [4.723, 6.654, 7.849], [11.15, 8.435, 1.222], [12.631, 7.909, 7.5]]}}, "run_times": ["melt and quench on a learned NEP in LAMMPS, and an anneal on PET-MAD-S 1.6, 6 runs (100 atoms): 1,106 to 1,192 s each on 4 vCPUs (AMD EPYC).", "r²SCAN+rVV10 relaxation in VASP, 6 runs (100 atoms): 365 to 1,096 s each on 16 vCPUs (AMD EPYC).", "r²SCAN response to a field in VASP, 4 runs (100 atoms): 1,203 to 2,266 s each on 16 vCPUs (AMD EPYC, Intel Xeon).", "r²SCAN+rVV10 force constants in VASP, 4 runs (100 atoms): 610 to 704 s each on 16 vCPUs (AMD EPYC).", "r²SCAN+rVV10 elastic constants in VASP, 6 runs (100 atoms): 802 to 1,045 s each on 16 vCPUs (AMD EPYC, Intel Xeon).", "HSE06 levels in VASP, 4 runs (100 atoms): 132 to 209 s each on 16 vCPUs (AMD EPYC, Intel Xeon).", "r²SCAN optical spectrum in VASP, 4 runs (100 atoms): 461 to 568 s each on 16 vCPUs (AMD EPYC, Intel Xeon)."]}